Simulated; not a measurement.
{"formula": "Li3NpV2S6", "space_group": "C2/m", "property": "relaxed structure and formation energy", "method": {"name": "r²SCAN", "program": "dft", "known_error": "On compounds of Pa to Cm in our tests, with or without rVV10, it missed over 50 measured formation enthalpies by 0.07 to 0.08 eV per atom and 147 volumes by 2.2% on average."}, "notes": ["A learned potential took the relaxation's first steps, and DFT finished it. No distortion of lower symmetry was looked for, except any that an order of spins or orbitals brings, so the crystal may be unstable against one.", "The values with spin–orbit coupling rest on a further run, with no atom moved and the spins started along c. All the others leave it out. With Pa to Cm we haven't tested the coupling's effect on the formation energy against measurement, and it can differ much between functionals and between programs.", "The hull is built from a list of measured and predicted phases of these elements, in the same method. Most of those were relaxed by a learned potential and then loosely by DFT, which in a few left the potential's cell as it was.", "In our tests the cohesive energies of 22 transition metals missed by 0.4 eV per atom on average, and a compound carries its elements' errors in proportion.", "In our tests the cohesive energies of Th to Cm missed by up to 1 eV per atom.", "A label such as Li1 counts that element's sites, in the structure's order.", "The formation energy is relative to bcc Li, α-Np, bcc V and orthorhombic S₈.", "Our list of phases has no other structure of this formula, so none was compared.", "A partly filled 5f shell has several states in r²SCAN, and a calculation can end in one that is up to 0.1 eV per atom above the lowest, with another gap and another ranking of the magnetic orders.", "The moments on neptunium are the spins alone, without the orbital moment, which opposes the spin and is usually as large or larger. The real moments on neptunium, and their order, may be quite different, or they may vanish.", "Neptunium has no stable isotope, so this crystal is radioactive.", "r²SCAN can choose the wrong magnetic order, or give one to a crystal that really has none."], "values": {"formation_energy_eV_per_atom": -1.555, "energy_above_hull_meV_per_atom": 1, "cohesive_energy_eV_per_atom": 4.57, "band_gap_eV": 0.5, "gap_is_direct": false, "least_direct_gap_eV": 0.51, "density_g_per_cm3": 4.34, "volume_Å3_per_atom": 17.6, "magnetic_order": "antiferromagnetic", "kind_of_order_is_decided_in_this_method": true, "net_moment_μB_per_formula_unit": 0.0, "formation_energy_with_spin_orbit_eV_per_atom": -1.552, "band_gap_with_spin_orbit_eV": 0.49, "dimensions_of_bonding": 3, "is_polar": false, "nearest_neighbours_Å": {"V–S": 2.46, "Li–S": 2.51, "Np–S": 2.65}, "neighbours": {"Li1": "6 S (2 at 2.53 and 4 at 2.71 Å) [LiS₆ octahedron, angles 85 to 95°]", "Li2": "6 S (2 at 2.51, 2 at 2.71 and 2 at 2.72 Å) [LiS₆ octahedron, angles 84 to 99°]", "Np": "6 S (4 at 2.65 and 2 at 2.70 Å) [NpS₆ octahedron, angles 87 to 93°]", "V": "6 S (2 at 2.46, 2 at 2.52 and 2 at 2.55 Å) [VS₆ octahedron, angles 84 to 96°]", "S1": "2 V at 2.46 Å, 3 Li (1 at 2.53 and 2 at 2.71 Å) and 1 Np at 2.70 Å", "S2": "3 Li (1 at 2.51, 1 at 2.71 and 1 at 2.72 Å), 2 V at 2.52 and 2.55 Å and 1 Np at 2.65 Å"}, "shortest_distances_of_other_pairs_Å": {"V–V": 3.4, "Li–Li": 3.55, "Np–V": 3.6, "Li–V": 3.67, "Li–Np": 3.73}, "lowest_mixture_of_other_formulas": [{"formula": "LiVS2", "space_group": "P-3m1", "share_of_atoms": 0.667, "formation_energy_eV_per_atom": -1.368, "structure_is_from": "the Materials Project"}, {"formula": "Np2S3", "space_group": "Pnma", "share_of_atoms": 0.208, "formation_energy_eV_per_atom": -2.181, "structure_is_from": "the Materials Project"}, {"formula": "Li2S", "space_group": "Fm-3m", "share_of_atoms": 0.125, "formation_energy_eV_per_atom": -1.511, "structure_is_from": "the Materials Project"}], "energy_above_that_mixture_meV_per_atom": 1}, "structure": {"cell": {"a": 6.352, "b": 10.822, "c": 6.495, "beta": 108.91}, "sites": [["Li", "2a", 0, 0, 0], ["Li", "4g", 0, 0.3277, 0], ["Np", "2d", 0, 0.5, 0.5], ["V", "4h", 0, 0.1573, 0.5], ["S", "4i", 0.2287, 0, 0.7449], ["S", "8j", 0.2459, 0.1779, 0.2652]], "relaxed_in": "r²SCAN", "before_relaxation": {"source": "a calculated one from the Alexandria database", "space_group": "C2/m", "cell": {"a": 6.283, "b": 10.877, "c": 6.447, "beta": 109.12}, "sites": [["Li", "2a", 0, 0, 0], ["Li", "4g", 0, 0.3359, 0], ["Np", "2d", 0, 0.5, 0.5], ["V", "4h", 0, 0.167, 0.5], ["S", "4i", 0.2221, 0, 0.738], ["S", "8j", 0.2421, 0.1791, 0.2643]]}}, "notes_on_the_results": {"notes": ["Through its 6 S, each Li shares edges with 6 Li, 2 Np and 4 V, and corners with 2 Np and 4 V. Through its 6 S, Np shares edges with 6 Li and 6 V, and corners with 6 Li. Through its 6 S, V shares edges with 6 Li, 3 Np and 3 V, and corners with 6 Li.", "Its gap is called direct or indirect in the zone of the magnetic cell, which is twice as large as the crystal's primitive cell and folds its bands. r²SCAN puts the filled 5f levels of neptunium too high and the empty ones too low, so the real gap may be much wider than r²SCAN's.", "Spin–orbit coupling changes the gap by at most a third, and on average narrows the direct gaps by under a third of the least one, so the bands are taken not to be inverted by it."]}, "run_times": {"relaxation_and_ground_state": ["The learned potential PET-OMat, first guess at the structure, which DFT may not use (12 atoms): 8 s on 4 vCPUs (AMD EPYC).", "r²SCAN single point, 5 runs (12 atoms, spin-polarised): from 33 s (4×4×4 k-mesh, light settings) to 67 s (63 k-points, light settings) on 4 vCPUs (Intel Xeon), summing to 3.8 min.", "r²SCAN single point, 14 runs (spin-polarised): from 13 s to 65 s (both of those: 24 atoms, 32 k-points, light settings) on 16 vCPUs, summing to 8.4 min.", "r²SCAN relaxation, 2 runs (spin-polarised): 78 s (24 atoms, 48 k-points, 4 steps) and 3.7 min (12 atoms, 192 k-points, 8 steps) on 16 vCPUs (Intel Xeon).", "r²SCAN single point with band energies, 3 runs (24 atoms, spin-polarised): from 37 s (96 k-points, bands at 40 k-points) to 89 s (96 k-points, bands at 122 k-points) on 16 vCPUs, summing to 2.8 min.", "r²SCAN+SOC single point with band energies, 2 runs (24 atoms, 30 k-points): 4.8 min (bands at 13 k-points) and 12 min (with a search for the band edges over many further k-points) on 16 vCPUs.", "Together these used 9.1 vCPU-hours."]}}